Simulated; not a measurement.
{"material": "amorphous In₄₆Ga₂₇Zn₂₇ oxide", "nominal_atomic_percent": {"Ga": 11.42, "In": 19.45, "O": 57.72, "Zn": 11.42}, "how_its_cells_were_made": "The learned potential PET-MAD-S 1.6 cooled 6 melts of about 98 atoms (starting temperature 3200 to 3400 K) at 71 to 74 K/ps, with its pressure corrected to DFT's, to 45% of their starting temperature, and then to 300 K in a few ps. VASP, in r²SCAN+rVV10 without spin, then relaxed each glass's atoms and volume at 0 K. Springs kept the hot anions from pairing. So fast a quench leaves more disorder than a real glass has, and the composition may really crystallise or unmix.", "cell": "Number 2 of 6. One cell's values scatter about the glass's.", "atoms_in_the_cell": {"Ga": 11, "In": 19, "O": 56, "Zn": 11}, "structure": {"method": "A learned potential's quench, last relaxed in r²SCAN+rVV10 by our DFT code.", "cubic_cell_side_angstrom": 10.703, "positions_angstrom": {"Ga": [[5.08, 0.64, 3.54], [0.13, 9.05, 1.02], [1.48, 10.43, 6.72], [6.43, 3.89, 7.8], [0.02, 7.11, 9.23], [6.63, 9.26, 8.87], [0.55, 4.19, 8.89], [0.97, 7.32, 6.28], [5.62, 6.57, 9.44], [9.23, 5.47, 6.62], [2.13, 3.92, 2.32]], "In": [[7.68, 10.67, 1.45], [10.02, 1.71, 0.46], [7.48, 6.39, 3.77], [9.81, 2.05, 6.84], [2.07, 2.34, 4.7], [3.23, 6.37, 4.52], [4.01, 3.69, 10.15], [2.42, 9.2, 3.94], [4.56, 1.28, 7.14], [4.83, 8.73, 1.39], [2.38, 0.47, 1.35], [3.4, 4.68, 7.16], [8.29, 4.64, 10.4], [8.53, 9.45, 6.1], [6.57, 3.04, 2.07], [10.6, 6.41, 3.06], [8.06, 7.69, 0.83], [4.94, 5.77, 1.8], [9.64, 3.07, 3.3]], "O": [[4.47, 6.99, 0.07], [2.86, 0.19, 8.03], [3.47, 7.18, 2.49], [5.4, 0.33, 5.39], [7.16, 7.96, 5.3], [7.45, 5.36, 7.03], [8.66, 3.27, 1.17], [1.1, 9.89, 2.5], [10.7, 2.34, 4.96], [3.97, 8.32, 4.99], [3.0, 4.3, 3.93], [3.58, 9.74, 10.69], [2.19, 0.26, 5.13], [6.2, 1.34, 0.76], [9.28, 5.76, 4.77], [0.39, 4.44, 2.65], [7.7, 2.73, 3.83], [2.36, 4.32, 8.9], [7.38, 6.42, 10.01], [4.89, 2.4, 3.29], [1.83, 2.11, 2.57], [10.22, 5.41, 9.81], [5.91, 2.95, 6.28], [10.2, 6.93, 7.36], [6.48, 10.2, 3.11], [6.33, 7.45, 2.24], [3.84, 10.28, 2.66], [6.65, 9.16, 0.07], [8.57, 0.56, 10.21], [8.74, 6.17, 2.09], [9.48, 1.09, 2.39], [4.78, 5.58, 5.76], [5.14, 2.56, 8.79], [2.01, 5.83, 6.24], [0.74, 7.35, 1.42], [1.7, 8.7, 7.19], [6.08, 4.9, 3.33], [5.82, 4.28, 0.54], [10.32, 9.61, 5.21], [1.8, 7.39, 9.54], [5.07, 5.08, 8.53], [5.83, 0.17, 8.62], [9.15, 9.17, 1.94], [3.02, 4.79, 1.01], [3.13, 1.79, 10.6], [7.83, 3.26, 8.86], [5.6, 7.89, 8.15], [8.23, 0.83, 6.41], [0.33, 2.54, 9.62], [0.13, 0.47, 7.78], [10.25, 4.03, 7.28], [1.2, 7.45, 4.41], [3.12, 2.71, 6.43], [9.82, 8.42, 10.16], [0.67, 10.68, 0.03], [8.25, 9.13, 8.08]], "Zn": [[2.74, 8.99, 8.99], [1.71, 1.22, 9.23], [4.69, 0.63, 10.19], [9.66, 10.11, 9.06], [7.0, 1.63, 9.53], [5.68, 9.08, 4.7], [10.18, 10.43, 3.53], [7.01, 1.7, 5.27], [5.08, 3.86, 4.69], [6.11, 6.77, 6.59], [2.4, 6.73, 0.59]]}}, "density": {"method": "The volume that VASP's r²SCAN+rVV10 gave after the learned potential's quench.", "known_error": "It was 4% from the measured density (root mean square) in 45 oxide glasses and dense films.", "g_per_cm3": 6.18}, "thermal_conductivity": {"method": "Calculated by the harmonic theory of Allen and Feldman, in r²SCAN+rVV10 without spin, by our plane-wave PAW DFT code. That relaxed the cell's atoms again at its volume, to 0.003 eV/Å, and found its force constants by perturbation theory, at 500 eV and Γ. They were interpolated to 4×4×4 wavevectors, with the long-ranged forces of the Born charges. A mode's diffusivity sums its couplings to the others by the heat flux, and we gave that sum's delta function a Gaussian's standard deviation of 1 meV, which is four spacings of the lower half of the modes. The modes have Bose–Einstein statistics, and the structure is frozen at every temperature. Anharmonicity, the long free paths of sound waves, any electrons' heat and a film's interfaces are left out.", "known_error": "It usually reads low, and it failed its check on films. For about 55 bulk oxide glasses at room temperature, it gave a median 0.8 of the measured value, and 0.65 to 1.1 for eight in ten. About a quarter of those were measured as diffusivities, which we multiplied by our own heat capacities. For 19 oxide and nitride films the median was 0.8 too, but that range was 0.5 to 1.6, and it predicted the changes between one laboratory's films no better than assuming none. In–Zn and In–Ga–Zn oxides read 0.45 to 0.75, and no oxide of Hf or Zr could be checked. Other temperatures are nearly unchecked, and the cold values can be much lower still, as Si₃N₄'s was at 100 K.", "at_300_k_w_per_m_k": 0.771, "along_x_y_and_z_at_300_k_w_per_m_k": [0.727, 0.812, 0.772], "by_temperature_w_per_m_k": {"100 K": 0.452, "150 K": 0.584, "200 K": 0.671, "250 K": 0.73, "300 K": 0.771, "400 K": 0.819, "500 K": 0.845, "600 K": 0.86}}, "dielectric_response": {"method": "Perturbation theory in r²SCAN+rVV10 by our DFT code, on a shifted 2×2×2 mesh, with the ions' part from the harmonic modes at Γ. One soft mode can dominate that part in a cell.", "known_error": "These weren't themselves checked against measurements. In 356 oxide cells both constants were a median 2% above those of a method in VASP, whose static constant erred by about 25% against measured oxides. That one was 1.6 to 1.8 times too high for five of nine films with much La or Zr, and only 0.4 to 0.6 of the four highest measured constants, those of Nb₂O₅, SrTa₂O₆, LaLuO₃ and a bismuth borate.", "electronic_dielectric_constant": 4.23, "static_dielectric_constant": 16.4, "mean_born_charges_e": {"Ga": 2.9, "In": 3.21, "O": -2.09, "Zn": 2.18}}, "run_times": ["r²SCAN+rVV10 relaxation, perturbation theory with a field and Allen–Feldman sums in our DFT code (97 atoms): 749 s on 16 vCPUs (AMD EPYC)."]}